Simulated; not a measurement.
{"material": "TiB on Ge(001)", "family": "metallic compounds on silicon and germanium", "design": {"semiconductor": "Ge", "face": "(001)", "contact": "TiB"}, "name": "TiB on Ge(001)", "semiconductor": "Ge", "semiconductor_face": "(001)", "contact": "TiB", "contact_structure": "relaxed from COD 9008946", "contact_space_group": "Pnma", "spin": "none, so any magnetic order is left out", "terminating_element": null, "segregated_element": null, "method": "Periodic cells of alternating semiconductor and contact, each with two interfaces and its own orientation of the contact, which takes the strain. The learned potential PET-MAD chose each cell's endings and arrangement. Our DFT code then relaxed all but the semiconductor's middle in r²SCAN (PAW, 480 eV). A barrier joins r²SCAN's Fermi level to the bulk's HSE06 band edges through the electrostatic potential in that middle, with spin–orbit coupling in the valence edge. It and the interface energy are means of the cell's two interfaces. The interface energy is against the bulk semiconductor and the strained contact, whose strain energy is the learned potential's, at the chemical potentials given, which are in the middle of any range that is left free, and against the pure element for any added atoms. That with no reservoir has each cell at the potentials that favour it least, of those that the two crystals allow. A relaxation has settled once its forces are under 0.12 eV/Å and the next step promises under 0.03 eV, or once they are under 0.35 eV/Å and two steps have gained under 0.03 eV.", "check_against_measurements": {"summary": "This method failed its comparison with measurements on such contacts. Against published barriers of 12 compound contacts on Si and Ge, half of them sputtered nitrides and most with one reading, it was 0.30 eV off (root mean square). The difference between two contacts was 0.36 eV off, which is worse than the 0.26 eV of predicting none, and had the right sign in only 7 of 18 pairs that differ by 0.2 eV or more. Three of the nitrides, including the worst miss, had an amorphous layer at the interface, which the calculation lacks, but it fails without them too. SiGe and interface energies are unchecked. So these values are this method's, and aren't known to be a real contact's.", "properties": {}}, "known_limit": "In the comparison with measurements, six of the seven contacts on Ge whose electron barriers were calculated under 0.35 eV measure 0.49 to 0.60 eV. So a low calculated electron barrier on Ge, or a high one for holes, is probably not a real contact's.", "notes": ["every interface is clean and at 0 K; the search lets the outer 3 to 4 Å of each crystal mix, which for a reactive metal can take up most or all of the contact, as that may be only 11 Å thick", "the search is short and can miss the lowest arrangement, and the barriers have no image lowering or band bending", "the k-mesh is shifted to leave out the zone's centre, so states at a band's very edge aren't sampled; a negative barrier means that the Fermi level lies in the band, and its size is rough", "VASP supplied the band edges' small steps from the k-mesh to the true extrema, and the spin–orbit shift"], "caution": "Some of these results are doubtful; see the notes after them.", "electron_barrier_eV": 0.47, "hole_barrier_eV": 0.19, "hse06_band_gap_eV": 0.65, "interface_energy_J_per_m2": 1.29, "interface_energy_with_no_reservoir_J_per_m2": 1.96, "values_are": "means over the cells", "cells_without_a_result": 0, "barrier_standard_error_eV": 0.08, "barrier_standard_error_is": "from the difference between a cell's two interfaces", "chemical_potentials_against_the_elements_eV": {"Ge": 0.0, "Ti": -0.9, "B": -0.9}, "cells": [{"contact_face": "(101)", "contact_strains_percent": [5.4, -1.2], "area_angstrom2": 96.6, "formula": "B48Ge100Ti56", "electron_barrier_eV": 0.44, "hole_barrier_eV": 0.22, "interface_energy_J_per_m2": 1.14, "k_mesh": [4, 2, 1], "largest_force_eV_per_angstrom": 0.104, "relaxation_settled": true, "thickest_mixed_layer_angstrom": 1.7, "contact_atoms": 104, "contact_atoms_over_3.6_angstrom_from_the_semiconductors": 61, "structure_from_the_learned_potential": {"lattice_angstrom": [[8.027, 0.0, 0.0], [0.0, 12.04, 0.0], [-2.138, -1.274, 35.566]], "species": ["Ti", "Ti", "Ti", "Ti", "B", "B", "B", "B", "B", "B", "B", "B", "B", "B", "B", "B", "B", "B", "B", "B", "Ti", "Ti", "Ti", "Ti", "Ti", "Ti", "Ti", "Ti", "Ti", "Ti", "Ti", "Ti", "Ge", "Ge", "Ge", "Ge", "Ge", "Ge", "Ge", "Ti", "Ge", "Ge", "Ge", "Ge", "Ge", "Ge", "Ge", "Ge", "Ge", "Ge", "Ge", "Ge", "Ge", "Ge", "Ge", "Ge", "Ge", "Ge", "Ge", "Ge", "Ge", "Ge", "Ge", "Ge", "Ge", "Ge", "Ge", "Ge", "Ge", "Ge", "Ge", "Ge", "Ge", "Ge", "Ge", "Ge", "Ge", "Ge", "Ge", "Ge", "Ge", "Ge", "Ge", "Ge", "Ge", "Ge", "Ge", "Ge", "Ge", "Ge", "Ge", "Ge", "Ge", "Ge", "Ge", "Ge", "Ge", "Ge", "Ge", "Ge", "Ge", "Ge", "Ge", "Ge", "Ge", "Ge", "Ge", "Ge", "Ge", "Ge", "Ge", "Ge", "Ge", "Ge", "Ge", "Ge", "Ge", "Ge", "Ge", "Ge", "Ge", "Ge", "Ge", "Ge", "Ge", "Ge", "Ge", "Ge", "Ge", "Ge", "Ge", "Ge", "Ti", "Ti", "Ti", "Ge", "Ti", "Ti", "Ti", "Ti", "Ti", "Ti", "Ti", "Ti", "B", "B", "B", "B", "B", "B", "B", "B", "B", "B", "B", "B", "B", "B", "B", "B", "Ti", "Ti", "Ti", "Ti", "Ti", "Ti", "Ti", "Ti", "Ti", "Ti", "Ti", "Ti", "Ti", "Ti", "Ti", "Ti", "B", "B", "B", "B", "B", "B", "B", "B", "B", "B", "B", "B", "B", "B", "B", "B", "Ti", "Ti", "Ti", "Ti", "Ti", "Ti", "Ti", "Ti", "Ti", "Ti", "Ti", "Ti"], "cartesian_positions_angstrom": [[3.9, 4.004, -15.54], [3.9, 7.022, -15.494], [3.9, 0.985, -15.491], [3.903, 10.023, -15.454], [5.789, 5.515, -15.354], [5.79, 2.495, -15.351], [5.782, 11.524, -15.257], [5.782, 8.525, -15.259], [1.504, 10.023, -15.021], [1.507, 1.001, -15.028], [1.507, 7.008, -15.029], [1.517, 4.004, -15.026], [2.334, 2.504, -14.488], [2.335, 5.504, -14.488], [2.317, 8.512, -14.46], [2.318, 11.535, -14.459], [6.038, 4.005, -14.479], [6.028, 7.0, -14.43], [6.029, 1.007, -14.427], [6.022, 10.023, -14.359], [7.924, 5.482, -14.175], [7.922, 2.526, -14.174], [7.936, 11.53, -14.138], [7.933, 8.513, -14.135], [4.644, 5.458, -13.309], [4.646, 2.547, -13.308], [4.698, 11.575, -13.14], [4.705, 8.468, -13.138], [1.958, 10.026, -12.742], [2.011, 1.038, -12.745], [2.013, 6.971, -12.743], [2.107, 4.005, -12.728], [6.71, 4.006, -12.304], [6.99, 6.976, -12.276], [6.996, 1.02, -12.283], [7.146, 10.024, -12.124], [4.102, 1.341, -11.083], [3.915, 10.024, -11.064], [4.103, 6.667, -11.082], [4.514, 3.999, -10.646], [1.813, 6.045, -10.172], [1.819, 1.994, -10.178], [1.644, 10.033, -10.066], [6.313, 1.804, -9.976], [6.304, 6.235, -9.953], [6.025, 10.038, -9.859], [2.083, 4.019, -8.733], [6.142, 4.019, -8.592], [1.929, 8.029, -8.611], [1.929, 12.046, -8.618], [6.051, 12.01, -8.401], [6.055, 8.076, -8.389], [4.056, 4.016, -7.177], [0.118, 4.015, -7.162], [3.944, 8.043, -7.142], [3.943, 12.028, -7.146], [0.045, 8.043, -7.037], [0.042, 12.029, -7.046], [4.006, 1.999, -5.714], [4.006, 6.032, -5.713], [3.995, 10.037, -5.69], [0.012, 2.018, -5.685], [0.012, 6.01, -5.684], [0.016, 10.038, -5.637], [6.02, 10.033, -4.257], [6.02, 2.007, -4.257], [6.02, 6.02, -4.257], [2.007, 10.033, -4.257], [2.007, 2.007, -4.257], [2.007, 6.02, -4.257], [6.02, 12.04, -2.838], [6.02, 4.013, -2.838], [6.02, 8.027, -2.838], [2.007, 12.04, -2.838], [2.007, 4.013, -2.838], [2.007, 8.027, -2.838], [0.0, 8.027, -1.419], [0.0, 0.0, -1.419], [0.0, 4.013, -1.419], [4.013, 8.027, -1.419], [4.013, 0.0, -1.419], [4.013, 4.013, -1.419], [0.0, 10.033, 0.0], [0.0, 2.007, 0.0], [0.0, 6.02, 0.0], [4.013, 10.033, 0.0], [4.013, 2.007, 0.0], [4.013, 6.02, 0.0], [2.007, 6.02, 1.419], [2.007, 10.033, 1.419], [2.007, 2.007, 1.419], [6.02, 6.02, 1.419], [6.02, 10.033, 1.419], [6.02, 2.007, 1.419], [2.007, 8.027, 2.838], [2.007, 12.04, 2.838], [2.007, 4.013, 2.838], [6.02, 8.027, 2.838], [6.02, 12.04, 2.838], [6.02, 4.013, 2.838], [4.013, 4.013, 4.257], [4.013, 8.027, 4.257], [4.013, 0.0, 4.257], [8.027, 4.013, 4.257], [8.027, 8.027, 4.257], [8.027, 0.0, 4.257], [3.957, 6.019, 5.618], [3.972, 10.032, 5.763], [3.987, 2.017, 5.636], [8.045, 6.01, 5.711], [8.061, 10.003, 5.712], [8.043, 2.031, 5.694], [5.929, 5.98, 6.996], [5.974, 2.013, 7.033], [6.055, 9.95, 7.124], [2.05, 2.107, 7.118], [2.064, 5.97, 7.152], [1.959, 9.978, 7.304], [6.156, 12.048, 8.421], [5.938, 4.02, 8.466], [1.94, 0.13, 8.559], [5.954, 7.874, 8.526], [2.094, 7.866, 8.736], [2.288, 4.038, 8.692], [-0.003, 4.428, 9.666], [7.967, 1.05, 9.776], [7.915, 7.188, 9.776], [4.085, 11.775, 9.81], [4.293, 7.51, 10.404], [4.886, 4.308, 10.784], [5.382, 10.042, 11.012], [5.172, 1.527, 11.04], [1.994, 1.083, 11.42], [2.007, 4.232, 11.394], [1.872, 7.397, 11.474], [1.655, 10.225, 11.656], [7.386, 2.743, 11.832], [7.314, 11.707, 11.936], [7.334, 5.754, 11.911], [7.372, 8.727, 11.976], [4.035, 11.704, 12.735], [4.077, 5.813, 12.721], [4.028, 8.752, 12.817], [4.014, 2.772, 12.884], [5.965, 4.244, 13.067], [5.944, 1.222, 13.091], [5.92, 10.243, 13.136], [5.98, 7.255, 13.134], [1.635, 2.717, 13.111], [1.635, 5.76, 13.13], [1.613, 11.765, 13.299], [1.609, 8.741, 13.342], [2.466, 1.209, 13.7], [2.453, 4.259, 13.681], [2.46, 7.251, 13.723], [2.472, 10.252, 13.842], [6.205, 2.737, 13.948], [6.172, 11.764, 13.979], [6.196, 5.743, 13.969], [6.185, 8.739, 14.014], [0.063, 4.237, 14.148], [0.049, 1.23, 14.164], [0.054, 7.236, 14.211], [0.026, 10.259, 14.231], [4.722, 1.226, 15.101], [4.734, 4.251, 15.089], [4.725, 7.237, 15.112], [4.706, 10.25, 15.118], [2.201, 2.739, 15.474], [2.199, 5.737, 15.491], [2.214, 8.74, 15.552], [2.21, 11.771, 15.532], [6.94, 2.734, 16.396], [6.937, 5.739, 16.417], [6.931, 8.749, 16.44], [6.93, 11.76, 16.419], [0.771, 1.227, 16.653], [0.775, 4.24, 16.649], [0.773, 7.245, 16.676], [0.772, 10.256, 16.682], [4.507, 2.736, 16.864], [4.502, 5.742, 16.878], [4.494, 8.748, 16.894], [4.495, 11.761, 16.879], [5.341, 1.226, 17.352], [5.344, 4.238, 17.348], [5.335, 7.246, 17.374], [5.332, 10.253, 17.375], [1.044, 2.732, 17.578], [1.045, 5.739, 17.598], [1.04, 8.75, 17.621], [1.038, 11.763, 17.607], [2.912, 1.229, 17.826], [2.913, 4.237, 17.82], [2.907, 7.242, 17.858], [2.906, 10.253, 17.864], [7.641, 1.226, 18.748], [7.643, 4.233, 18.746], [7.645, 7.243, 18.77], [7.642, 10.254, 18.774], [5.126, 2.731, 19.109], [5.121, 5.744, 19.134], [5.11, 8.749, 19.161], [5.12, 11.757, 19.135]]}, "structure_relaxed_in_r2scan": {"lattice_angstrom": [[8.027, 0.0, 0.0], [0.0, 12.04, 0.0], [-2.124, -1.309, 35.584]], "species": ["Ti", "Ti", "Ti", "Ti", "B", "B", "B", "B", "B", "B", "B", "B", "B", "B", "B", "B", "B", "B", "B", "B", "Ti", "Ti", "Ti", "Ti", "Ti", "Ti", "Ti", "Ti", "Ti", "Ti", "Ti", "Ti", "Ge", "Ge", "Ge", "Ge", "Ge", "Ge", "Ge", "Ti", "Ge", "Ge", "Ge", "Ge", "Ge", "Ge", "Ge", "Ge", "Ge", "Ge", "Ge", "Ge", "Ge", "Ge", "Ge", "Ge", "Ge", "Ge", "Ge", "Ge", "Ge", "Ge", "Ge", "Ge", "Ge", "Ge", "Ge", "Ge", "Ge", "Ge", "Ge", "Ge", "Ge", "Ge", "Ge", "Ge", "Ge", "Ge", "Ge", "Ge", "Ge", "Ge", "Ge", "Ge", "Ge", "Ge", "Ge", "Ge", "Ge", "Ge", "Ge", "Ge", "Ge", "Ge", "Ge", "Ge", "Ge", "Ge", "Ge", "Ge", "Ge", "Ge", "Ge", "Ge", "Ge", "Ge", "Ge", "Ge", "Ge", "Ge", "Ge", "Ge", "Ge", "Ge", "Ge", "Ge", "Ge", "Ge", "Ge", "Ge", "Ge", "Ge", "Ge", "Ge", "Ge", "Ge", "Ge", "Ge", "Ge", "Ge", "Ge", "Ge", "Ti", "Ti", "Ti", "Ge", "Ti", "Ti", "Ti", "Ti", "Ti", "Ti", "Ti", "Ti", "B", "B", "B", "B", "B", "B", "B", "B", "B", "B", "B", "B", "B", "B", "B", "B", "Ti", "Ti", "Ti", "Ti", "Ti", "Ti", "Ti", "Ti", "Ti", "Ti", "Ti", "Ti", "Ti", "Ti", "Ti", "Ti", "B", "B", "B", "B", "B", "B", "B", "B", "B", "B", "B", "B", "B", "B", "B", "B", "Ti", "Ti", "Ti", "Ti", "Ti", "Ti", "Ti", "Ti", "Ti", "Ti", "Ti", "Ti"], "cartesian_positions_angstrom": [[3.916, 4.01, -15.545], [3.918, 7.014, -15.51], [3.919, 0.999, -15.51], [3.929, 10.028, -15.466], [5.8, 5.513, -15.377], [5.798, 2.503, -15.375], [5.791, 11.526, -15.293], [5.791, 8.53, -15.294], [1.516, 10.027, -15.034], [1.516, 0.998, -15.047], [1.517, 7.017, -15.046], [1.528, 4.008, -15.054], [2.323, 2.508, -14.537], [2.322, 5.507, -14.536], [2.325, 8.51, -14.513], [2.324, 11.546, -14.513], [6.048, 4.008, -14.505], [6.023, 7.006, -14.461], [6.023, 1.011, -14.46], [6.022, 10.028, -14.399], [7.953, 5.498, -14.196], [7.953, 2.518, -14.195], [7.941, 11.515, -14.101], [7.94, 8.54, -14.101], [4.668, 5.458, -13.323], [4.669, 2.559, -13.322], [4.685, 11.59, -13.181], [4.682, 8.467, -13.183], [2.172, 10.027, -12.822], [2.036, 1.056, -12.782], [2.037, 6.961, -12.781], [2.092, 4.007, -12.774], [6.757, 4.011, -12.346], [6.965, 7.005, -12.287], [6.962, 1.009, -12.289], [7.812, 10.032, -11.758], [4.052, 1.384, -11.119], [4.009, 10.031, -11.085], [4.054, 6.633, -11.118], [4.6, 4.01, -10.631], [1.743, 6.057, -10.166], [1.742, 1.97, -10.168], [1.824, 10.032, -9.98], [6.289, 1.829, -10.022], [6.289, 6.198, -10.016], [6.134, 10.032, -9.896], [2.073, 4.013, -8.729], [6.089, 4.014, -8.52], [1.926, 7.991, -8.57], [1.925, 12.075, -8.571], [6.063, 12.014, -8.442], [6.063, 8.053, -8.439], [4.023, 4.014, -7.137], [0.102, 4.013, -7.165], [3.968, 8.035, -7.15], [3.968, 12.03, -7.151], [0.023, 8.035, -7.034], [0.022, 12.03, -7.035], [4.008, 1.991, -5.706], [4.007, 6.036, -5.705], [3.999, 10.033, -5.701], [0.007, 2.022, -5.681], [0.007, 6.003, -5.681], [0.008, 10.033, -5.636], [6.02, 10.033, -4.257], [6.02, 2.007, -4.257], [6.02, 6.02, -4.257], [2.007, 10.033, -4.257], [2.007, 2.007, -4.257], [2.007, 6.02, -4.257], [6.02, 12.04, -2.838], [6.02, 4.013, -2.838], [6.02, 8.027, -2.838], [2.007, 12.04, -2.838], [2.007, 4.013, -2.838], [2.007, 8.027, -2.838], [0.0, 8.027, -1.419], [0.0, 0.0, -1.419], [0.0, 4.013, -1.419], [4.013, 8.027, -1.419], [4.013, 0.0, -1.419], [4.013, 4.013, -1.419], [0.0, 10.033, 0.0], [0.0, 2.007, 0.0], [0.0, 6.02, 0.0], [4.013, 10.033, 0.0], [4.013, 2.007, 0.0], [4.013, 6.02, 0.0], [2.007, 6.02, 1.419], [2.007, 10.033, 1.419], [2.007, 2.007, 1.419], [6.02, 6.02, 1.419], [6.02, 10.033, 1.419], [6.02, 2.007, 1.419], [2.007, 8.027, 2.838], [2.007, 12.04, 2.838], [2.007, 4.013, 2.838], [6.02, 8.027, 2.838], [6.02, 12.04, 2.838], [6.02, 4.013, 2.838], [4.013, 4.013, 4.257], [4.013, 8.027, 4.257], [4.013, 0.0, 4.257], [8.027, 4.013, 4.257], [8.027, 8.027, 4.257], [8.027, 0.0, 4.257], [3.964, 6.019, 5.602], [3.984, 10.033, 5.77], [3.989, 2.025, 5.631], [8.026, 6.016, 5.692], [8.075, 10.002, 5.719], [8.054, 2.032, 5.698], [5.927, 5.995, 6.996], [5.976, 2.025, 7.023], [6.064, 9.97, 7.13], [2.063, 2.077, 7.135], [2.048, 6.029, 7.098], [1.977, 9.995, 7.32], [6.136, 12.074, 8.414], [5.868, 4.035, 8.463], [1.969, 0.131, 8.618], [5.932, 7.885, 8.539], [2.108, 7.869, 8.724], [2.134, 4.094, 8.61], [-0.089, 4.475, 9.678], [7.919, 1.045, 9.835], [7.927, 7.152, 9.755], [4.133, 11.753, 9.883], [4.274, 7.425, 10.396], [4.208, 4.344, 10.34], [5.435, 9.999, 11.036], [5.289, 1.526, 11.034], [1.945, 1.057, 11.438], [1.838, 4.186, 11.48], [1.84, 7.331, 11.519], [1.701, 10.185, 11.741], [7.421, 2.725, 11.887], [7.358, 11.671, 11.978], [7.406, 5.727, 11.967], [7.4, 8.679, 11.984], [4.107, 11.695, 12.753], [4.133, 5.734, 12.704], [4.095, 8.692, 12.837], [4.08, 2.788, 12.823], [6.023, 4.223, 13.116], [5.988, 1.186, 13.112], [5.971, 10.207, 13.177], [6.016, 7.211, 13.142], [1.683, 2.673, 13.175], [1.667, 5.724, 13.198], [1.672, 11.733, 13.349], [1.67, 8.697, 13.394], [2.526, 1.188, 13.709], [2.486, 4.22, 13.697], [2.514, 7.201, 13.745], [2.532, 10.216, 13.873], [6.242, 2.701, 13.987], [6.211, 11.724, 14.018], [6.239, 5.711, 14.014], [6.221, 8.706, 14.04], [0.086, 4.201, 14.186], [0.084, 1.188, 14.18], [0.09, 7.212, 14.23], [0.071, 10.22, 14.246], [4.764, 1.202, 15.109], [4.778, 4.212, 15.093], [4.765, 7.205, 15.121], [4.762, 10.216, 15.141], [2.246, 2.708, 15.503], [2.247, 5.696, 15.523], [2.265, 8.707, 15.565], [2.253, 11.738, 15.541], [6.965, 2.697, 16.419], [6.969, 5.712, 16.441], [6.967, 8.714, 16.457], [6.966, 11.73, 16.435], [0.8, 1.193, 16.659], [0.806, 4.204, 16.656], [0.805, 7.212, 16.68], [0.797, 10.224, 16.688], [4.529, 2.701, 16.877], [4.528, 5.71, 16.899], [4.525, 8.714, 16.914], [4.525, 11.729, 16.898], [5.372, 1.196, 17.359], [5.376, 4.206, 17.355], [5.374, 7.213, 17.384], [5.368, 10.221, 17.388], [1.075, 2.698, 17.59], [1.078, 5.709, 17.608], [1.073, 8.718, 17.625], [1.074, 11.729, 17.611], [2.935, 1.197, 17.828], [2.938, 4.206, 17.825], [2.931, 7.209, 17.86], [2.934, 10.223, 17.866], [7.66, 1.195, 18.746], [7.666, 4.206, 18.745], [7.657, 7.212, 18.765], [7.656, 10.223, 18.767], [5.149, 2.698, 19.112], [5.136, 5.715, 19.148], [5.129, 8.719, 19.171], [5.139, 11.724, 19.15]]}}, {"contact_face": "(100)", "contact_strains_percent": [-1.5, -1.8], "area_angstrom2": 80.5, "formula": "B60Ge73Ti71", "electron_barrier_eV": 0.53, "hole_barrier_eV": 0.12, "interface_energy_J_per_m2": 1.45, "rough_electron_barriers_at_the_semiconductors_upper_and_lower_faces_from_the_field_in_its_middle_eV": [0.6, 0.46], "k_mesh": [4, 4, 1], "largest_force_eV_per_angstrom": 0.115, "relaxation_settled": true, "thickest_mixed_layer_angstrom": 1.1, "contact_atoms": 131, "contact_atoms_over_3.6_angstrom_from_the_semiconductors": 97, "structure_from_the_learned_potential": {"lattice_angstrom": [[4.013, 8.027, 0.0], [-8.027, 4.013, 0.0], [-2.334, 3.995, 37.746]], "species": ["Ti", "Ti", "Ti", "Ti", "Ti", "Ti", "B", "B", "B", "B", "B", "B", "B", "B", "B", "B", "B", "B", "Ti", "Ti", "Ti", "Ti", "Ti", "Ti", "Ti", "Ti", "Ti", "Ti", "Ti", "Ti", "Ge", "Ge", "Ge", "Ge", "Ge", "Ge", "Ge", "Ge", "Ge", "Ge", "Ge", "Ge", "Ge", "Ge", "Ge", "Ge", "Ge", "Ge", "Ge", "Ge", "Ge", "Ge", "Ge", "Ge", "Ge", "Ge", "Ge", "Ge", "Ge", "Ge", "Ge", "Ge", "Ge", "Ge", "Ge", "Ge", "Ge", "Ge", "Ge", "Ge", "Ge", "Ge", "Ge", "Ge", "Ge", "Ge", "Ge", "Ge", "Ge", "Ge", "Ge", "Ge", "Ge", "Ge", "Ge", "Ge", "Ge", "Ge", "Ge", "Ge", "Ge", "Ge", "Ge", "Ge", "Ge", "Ge", "Ge", "Ge", "Ge", "Ge", "Ge", "Ge", "Ti", "Ti", "Ti", "Ti", "Ti", "Ti", "Ti", "Ti", "Ti", "Ti", "Ti", "Ge", "B", "B", "B", "B", "B", "B", "B", "B", "B", "B", "B", "B", "Ti", "Ti", "Ti", "Ti", "Ti", "Ti", "Ti", "Ti", "Ti", "Ti", "Ti", "Ti", "B", "B", "B", "B", "B", "B", "B", "B", "B", "B", "B", "B", "Ti", "Ti", "Ti", "Ti", "Ti", "Ti", "Ti", "Ti", "Ti", "Ti", "Ti", "Ti", "B", "B", "B", "B", "B", "B", "B", "B", "B", "B", "B", "B", "Ti", "Ti", "Ti", "Ti", "Ti", "Ti", "Ti", "Ti", "Ti", "Ti", "Ti", "Ti", "B", "B", "B", "B", "B", "B", "B", "B", "B", "B", "B", "B", "Ti", "Ti", "Ti", "Ti", "Ti", "Ti"], "cartesian_positions_angstrom": [[0.318, 5.994, -14.014], [-5.013, 8.661, -14.005], [-2.346, 7.33, -13.995], [-1.66, 2.018, -13.943], [-7.001, 4.697, -13.929], [-4.34, 3.362, -13.927], [1.392, 8.148, -13.056], [-3.944, 10.825, -13.034], [-1.279, 9.486, -13.023], [-5.972, 6.746, -12.998], [-0.616, 4.088, -12.995], [-3.298, 5.408, -12.989], [-4.226, 6.89, -12.651], [1.118, 4.226, -12.646], [-1.553, 5.564, -12.646], [0.452, 9.615, -12.628], [3.134, 8.274, -12.628], [-2.212, 10.959, -12.606], [2.135, 6.296, -12.082], [-0.519, 7.633, -12.0], [-3.198, 8.977, -11.988], [0.149, 2.285, -11.786], [-2.489, 3.59, -11.785], [-5.176, 4.961, -11.701], [-5.426, 7.814, -10.923], [-2.783, 6.446, -10.893], [-0.134, 5.131, -10.856], [1.718, 8.848, -10.829], [-0.952, 10.231, -10.775], [-3.61, 11.504, -10.784], [-6.503, 5.905, -9.596], [2.128, 6.2, -9.606], [-3.393, 4.27, -9.549], [-1.08, 2.878, -9.559], [-0.703, 7.705, -9.468], [-3.094, 8.774, -9.452], [-6.043, 3.695, -8.562], [2.236, 8.318, -8.297], [1.881, 4.042, -8.247], [-0.312, 3.922, -7.211], [-3.974, 8.127, -7.16], [-4.003, 4.03, -7.186], [0.106, 7.956, -7.135], [-7.878, 3.984, -6.92], [-0.003, 10.013, -5.75], [-3.987, 6.054, -5.75], [-4.012, 10.0, -5.61], [0.018, 2.038, -5.65], [-0.041, 5.954, -5.717], [2.007, 6.02, -4.257], [-2.007, 2.007, -4.257], [-2.007, 6.02, -4.257], [-2.007, 10.033, -4.257], [-6.02, 6.02, -4.257], [2.007, 8.027, -2.838], [-2.007, 4.013, -2.838], [-2.007, 8.027, -2.838], [-6.02, 4.013, -2.838], [-6.02, 8.027, -2.838], [-4.013, 8.027, -1.419], [0.0, 0.0, -1.419], [0.0, 4.013, -1.419], [0.0, 8.027, -1.419], [-4.013, 4.013, -1.419], [-4.013, 10.033, 0.0], [0.0, 2.007, 0.0], [0.0, 6.02, 0.0], [0.0, 10.033, 0.0], [-4.013, 6.02, 0.0], [-2.007, 6.02, 1.419], [-2.007, 10.033, 1.419], [-6.02, 6.02, 1.419], [2.007, 6.02, 1.419], [-2.007, 2.007, 1.419], [-2.007, 8.027, 2.838], [-6.02, 4.013, 2.838], [-6.02, 8.027, 2.838], [2.007, 8.027, 2.838], [-2.007, 4.013, 2.838], [0.0, 4.013, 4.257], [0.0, 8.027, 4.257], [-4.013, 4.013, 4.257], [-4.013, 8.027, 4.257], [0.0, 0.0, 4.257], [0.013, 6.038, 5.731], [0.086, 9.984, 5.672], [-4.015, 6.018, 5.637], [-4.103, 10.081, 5.669], [-0.012, 1.987, 5.735], [-2.012, 10.014, 6.936], [-2.053, 6.037, 7.09], [-5.972, 5.987, 7.099], [1.983, 6.095, 7.275], [-1.985, 1.934, 7.281], [-5.407, 3.884, 8.387], [-2.613, 8.11, 8.393], [-5.716, 7.983, 8.567], [-2.3, 4.061, 8.585], [1.982, 8.029, 9.042], [-3.523, 10.898, 9.386], [-0.491, 9.138, 9.383], [0.01, 3.97, 9.418], [1.064, 5.996, 10.598], [-1.035, 1.962, 10.616], [-3.784, 3.388, 10.611], [-4.234, 8.617, 10.608], [-6.29, 4.776, 10.667], [-1.714, 7.239, 10.681], [-1.375, 4.673, 11.5], [1.402, 3.337, 11.517], [-1.975, 10.053, 11.546], [0.7, 8.668, 11.554], [3.355, 7.374, 11.562], [-3.988, 6.027, 11.547], [-2.321, 2.746, 12.34], [2.421, 5.382, 12.342], [0.377, 1.42, 12.359], [-0.291, 6.72, 12.355], [-5.013, 4.04, 12.423], [-2.894, 8.176, 12.43], [-0.556, 2.906, 12.721], [1.46, 6.864, 12.732], [-3.878, 9.583, 12.744], [-1.192, 8.225, 12.756], [-3.25, 4.18, 12.783], [-5.935, 5.544, 12.813], [0.507, 4.956, 13.639], [-2.191, 6.302, 13.656], [-1.512, 0.967, 13.663], [-4.838, 7.638, 13.658], [-4.192, 2.288, 13.673], [-6.871, 3.638, 13.688], [-2.508, 8.98, 14.568], [-4.519, 4.979, 14.562], [2.84, 6.307, 14.546], [0.829, 2.312, 14.55], [0.171, 7.636, 14.547], [-1.844, 3.646, 14.539], [-3.552, 6.902, 15.458], [-5.563, 2.884, 15.474], [1.8, 4.228, 15.455], [-0.215, 0.21, 15.471], [-0.875, 5.562, 15.453], [-2.887, 1.545, 15.467], [-3.296, 10.766, 15.837], [-5.299, 6.761, 15.828], [2.058, 8.089, 15.828], [0.053, 4.083, 15.822], [-0.615, 9.425, 15.834], [-2.618, 5.419, 15.825], [-4.339, 8.676, 16.743], [-6.346, 4.663, 16.742], [1.014, 5.999, 16.741], [-0.995, 1.988, 16.74], [-1.658, 7.335, 16.742], [-3.668, 3.324, 16.741], [-1.998, 10.01, 17.632], [-4.003, 5.999, 17.625], [3.352, 7.336, 17.632], [1.347, 3.326, 17.628], [0.678, 8.673, 17.631], [-1.327, 4.662, 17.627], [-2.958, 8.086, 18.541], [-4.962, 4.079, 18.541], [2.392, 5.411, 18.541], [0.388, 1.404, 18.541], [-0.282, 6.748, 18.541], [-2.287, 2.742, 18.54], [-3.89, 9.569, 18.91], [-5.894, 5.562, 18.91], [1.462, 6.894, 18.909], [-0.543, 2.886, 18.91], [-1.214, 8.231, 18.909], [-3.218, 4.224, 18.91], [-4.849, 7.648, 19.827], [-6.855, 3.638, 19.818], [0.502, 4.973, 19.829], [-1.504, 0.962, 19.818], [-2.173, 6.31, 19.827], [-4.179, 2.3, 19.817], [-2.51, 8.982, 20.708], [-4.514, 4.976, 20.71], [2.841, 6.307, 20.708], [0.837, 2.3, 20.712], [0.166, 7.645, 20.708], [-1.838, 3.638, 20.711], [-3.552, 6.896, 21.63], [-5.556, 2.892, 21.612], [1.798, 4.219, 21.633], [-0.206, 0.214, 21.616], [-0.876, 5.558, 21.631], [-2.879, 1.552, 21.616], [-3.291, 10.768, 21.966], [-5.299, 6.751, 22.0], [2.063, 8.09, 21.969], [0.054, 4.076, 22.004], [-0.613, 9.429, 21.964], [-2.62, 5.414, 22.0], [-4.338, 8.666, 22.915], [-6.348, 4.668, 22.901], [1.018, 5.991, 22.915], [-0.989, 1.991, 22.908], [-1.659, 7.328, 22.913], [-3.664, 3.327, 22.896]]}, "structure_relaxed_in_r2scan": {"lattice_angstrom": [[4.013, 8.027, 0.0], [-8.027, 4.013, 0.0], [-2.329, 4.011, 37.729]], "species": ["Ti", "Ti", "Ti", "Ti", "Ti", "Ti", "B", "B", "B", "B", "B", "B", "B", "B", "B", "B", "B", "B", "Ti", "Ti", "Ti", "Ti", "Ti", "Ti", "Ti", "Ti", "Ti", "Ti", "Ti", "Ti", "Ge", "Ge", "Ge", "Ge", "Ge", "Ge", "Ge", "Ge", "Ge", "Ge", "Ge", "Ge", "Ge", "Ge", "Ge", "Ge", "Ge", "Ge", "Ge", "Ge", "Ge", "Ge", "Ge", "Ge", "Ge", "Ge", "Ge", "Ge", "Ge", "Ge", "Ge", "Ge", "Ge", "Ge", "Ge", "Ge", "Ge", "Ge", "Ge", "Ge", "Ge", "Ge", "Ge", "Ge", "Ge", "Ge", "Ge", "Ge", "Ge", "Ge", "Ge", "Ge", "Ge", "Ge", "Ge", "Ge", "Ge", "Ge", "Ge", "Ge", "Ge", "Ge", "Ge", "Ge", "Ge", "Ge", "Ge", "Ge", "Ge", "Ge", "Ge", "Ge", "Ti", "Ti", "Ti", "Ti", "Ti", "Ti", "Ti", "Ti", "Ti", "Ti", "Ti", "Ge", "B", "B", "B", "B", "B", "B", "B", "B", "B", "B", "B", "B", "Ti", "Ti", "Ti", "Ti", "Ti", "Ti", "Ti", "Ti", "Ti", "Ti", "Ti", "Ti", "B", "B", "B", "B", "B", "B", "B", "B", "B", "B", "B", "B", "Ti", "Ti", "Ti", "Ti", "Ti", "Ti", "Ti", "Ti", "Ti", "Ti", "Ti", "Ti", "B", "B", "B", "B", "B", "B", "B", "B", "B", "B", "B", "B", "Ti", "Ti", "Ti", "Ti", "Ti", "Ti", "Ti", "Ti", "Ti", "Ti", "Ti", "Ti", "B", "B", "B", "B", "B", "B", "B", "B", "B", "B", "B", "B", "Ti", "Ti", "Ti", "Ti", "Ti", "Ti"], "cartesian_positions_angstrom": [[0.32, 5.989, -13.99], [-5.018, 8.659, -13.985], [-2.34, 7.331, -13.968], [-1.658, 2.006, -13.936], [-7.004, 4.686, -13.926], [-4.339, 3.354, -13.914], [1.394, 8.13, -13.058], [-3.943, 10.803, -13.043], [-1.277, 9.462, -13.018], [-5.978, 6.741, -12.975], [-0.621, 4.081, -12.976], [-3.302, 5.406, -12.963], [-4.239, 6.88, -12.631], [1.108, 4.212, -12.634], [-1.561, 5.557, -12.629], [0.453, 9.596, -12.611], [3.137, 8.253, -12.637], [-2.209, 10.942, -12.604], [2.133, 6.282, -12.062], [-0.502, 7.609, -11.948], [-3.206, 8.971, -11.96], [0.136, 2.27, -11.779], [-2.483, 3.573, -11.754], [-5.204, 4.959, -11.69], [-5.445, 7.821, -10.905], [-2.79, 6.472, -10.905], [-0.146, 5.126, -10.839], [1.737, 8.789, -10.834], [-0.952, 10.205, -10.763], [-3.62, 11.45, -10.804], [-6.555, 5.895, -9.566], [2.126, 6.228, -9.587], [-3.373, 4.322, -9.534], [-1.087, 2.765, -9.531], [-0.76, 7.735, -9.386], [-3.061, 8.81, -9.393], [-6.067, 3.688, -8.527], [2.16, 8.328, -8.251], [1.921, 4.027, -8.272], [-0.258, 3.921, -7.243], [-3.981, 8.136, -7.131], [-4.028, 4.052, -7.188], [0.069, 7.978, -7.069], [-7.919, 3.978, -6.944], [-0.008, 10.041, -5.732], [-3.984, 6.061, -5.741], [-4.013, 10.014, -5.601], [0.02, 2.037, -5.664], [-0.041, 5.943, -5.712], [2.007, 6.02, -4.257], [-2.007, 2.007, -4.257], [-2.007, 6.02, -4.257], [-2.007, 10.033, -4.257], [-6.02, 6.02, -4.257], [2.007, 8.027, -2.838], [-2.007, 4.013, -2.838], [-2.007, 8.027, -2.838], [-6.02, 4.013, -2.838], [-6.02, 8.027, -2.838], [-4.013, 8.027, -1.419], [0.0, 0.0, -1.419], [0.0, 4.013, -1.419], [0.0, 8.027, -1.419], [-4.013, 4.013, -1.419], [-4.013, 10.033, 0.0], [0.0, 2.007, 0.0], [0.0, 6.02, 0.0], [0.0, 10.033, 0.0], [-4.013, 6.02, 0.0], [-2.007, 6.02, 1.419], [-2.007, 10.033, 1.419], [-6.02, 6.02, 1.419], [2.007, 6.02, 1.419], [-2.007, 2.007, 1.419], [-2.007, 8.027, 2.838], [-6.02, 4.013, 2.838], [-6.02, 8.027, 2.838], [2.007, 8.027, 2.838], [-2.007, 4.013, 2.838], [0.0, 4.013, 4.257], [0.0, 8.027, 4.257], [-4.013, 4.013, 4.257], [-4.013, 8.027, 4.257], [0.0, 0.0, 4.257], [-0.008, 6.034, 5.724], [0.094, 9.982, 5.653], [-4.012, 6.02, 5.649], [-4.104, 10.081, 5.663], [0.011, 1.992, 5.719], [-2.002, 10.02, 6.864], [-2.048, 6.058, 7.102], [-5.977, 5.963, 7.1], [1.959, 6.047, 7.256], [-1.958, 1.959, 7.237], [-5.42, 3.842, 8.39], [-2.586, 8.173, 8.404], [-5.723, 7.952, 8.567], [-2.292, 4.059, 8.556], [1.995, 8.028, 8.975], [-3.56, 10.913, 9.374], [-0.444, 9.14, 9.381], [0.005, 3.992, 9.413], [1.033, 6.024, 10.606], [-0.984, 1.939, 10.608], [-3.785, 3.415, 10.583], [-4.219, 8.601, 10.583], [-6.296, 4.77, 10.663], [-1.696, 7.247, 10.677], [-1.34, 4.651, 11.509], [1.375, 3.351, 11.515], [-1.976, 10.042, 11.508], [0.709, 8.677, 11.562], [3.361, 7.366, 11.573], [-3.978, 6.028, 11.638], [-2.308, 2.722, 12.346], [2.416, 5.376, 12.346], [0.371, 1.412, 12.38], [-0.289, 6.711, 12.379], [-5.011, 4.026, 12.399], [-2.881, 8.19, 12.427], [-0.555, 2.889, 12.732], [1.462, 6.857, 12.738], [-3.881, 9.571, 12.747], [-1.187, 8.216, 12.763], [-3.238, 4.153, 12.782], [-5.95, 5.534, 12.811], [0.511, 4.955, 13.663], [-2.17, 6.304, 13.689], [-1.518, 0.947, 13.668], [-4.84, 7.644, 13.688], [-4.189, 2.286, 13.676], [-6.865, 3.634, 13.684], [-2.509, 8.973, 14.564], [-4.51, 4.976, 14.568], [2.844, 6.296, 14.549], [0.841, 2.294, 14.558], [0.17, 7.634, 14.556], [-1.847, 3.641, 14.539], [-3.548, 6.898, 15.469], [-5.556, 2.888, 15.466], [1.806, 4.226, 15.464], [-0.208, 0.211, 15.466], [-0.869, 5.562, 15.464], [-2.881, 1.548, 15.461], [-3.289, 10.766, 15.836], [-5.296, 6.752, 15.843], [2.06, 8.084, 15.83], [0.054, 4.075, 15.828], [-0.612, 9.427, 15.835], [-2.616, 5.41, 15.841], [-4.33, 8.684, 16.75], [-6.336, 4.67, 16.748], [1.024, 6.009, 16.747], [-0.986, 1.994, 16.744], [-1.649, 7.343, 16.75], [-3.66, 3.332, 16.747], [-1.99, 10.016, 17.626], [-3.994, 6.006, 17.628], [3.359, 7.343, 17.627], [1.356, 3.331, 17.626], [0.687, 8.679, 17.625], [-1.318, 4.668, 17.626], [-2.956, 8.085, 18.542], [-4.961, 4.075, 18.538], [2.395, 5.41, 18.543], [0.39, 1.401, 18.539], [-0.279, 6.746, 18.542], [-2.284, 2.738, 18.539], [-3.886, 9.571, 18.915], [-5.891, 5.56, 18.914], [1.467, 6.895, 18.914], [-0.539, 2.884, 18.914], [-1.209, 8.232, 18.913], [-3.215, 4.221, 18.913], [-4.852, 7.641, 19.836], [-6.858, 3.627, 19.818], [0.502, 4.964, 19.835], [-1.506, 0.95, 19.816], [-2.173, 6.303, 19.836], [-4.181, 2.288, 19.818], [-2.509, 8.977, 20.703], [-4.517, 4.964, 20.709], [2.841, 6.301, 20.703], [0.836, 2.287, 20.707], [0.166, 7.638, 20.704], [-1.839, 3.628, 20.707], [-3.548, 6.901, 21.628], [-5.556, 2.886, 21.608], [1.802, 4.222, 21.631], [-0.205, 0.211, 21.612], [-0.872, 5.56, 21.628], [-2.878, 1.547, 21.609], [-3.29, 10.766, 21.981], [-5.298, 6.748, 22.003], [2.065, 8.089, 21.98], [0.056, 4.073, 22.005], [-0.612, 9.426, 21.976], [-2.618, 5.411, 21.999], [-4.34, 8.673, 22.92], [-6.339, 4.675, 22.896], [1.022, 5.996, 22.918], [-0.979, 1.998, 22.9], [-1.657, 7.332, 22.912], [-3.655, 3.334, 22.882]]}}, {"contact_face": "(001)", "contact_strains_percent": [4.1, 4.0], "area_angstrom2": 80.5, "formula": "B50Ge77Ti55", "electron_barrier_eV": 0.43, "hole_barrier_eV": 0.22, "interface_energy_J_per_m2": 1.27, "rough_electron_barriers_at_the_semiconductors_upper_and_lower_faces_from_the_field_in_its_middle_eV": [0.19, 0.68], "k_mesh": [4, 4, 1], "largest_force_eV_per_angstrom": 0.061, "relaxation_settled": true, "thickest_mixed_layer_angstrom": 0.0, "contact_atoms": 105, "contact_atoms_over_3.6_angstrom_from_the_semiconductors": 70, "structure_from_the_learned_potential": {"lattice_angstrom": [[4.013, 8.027, 0.0], [-8.027, 4.013, 0.0], [2.322, -0.101, 36.427]], "species": ["Ti", "Ti", "Ti", "Ti", "B", "B", "B", "B", "B", "B", "B", "B", "Ti", "Ti", "Ti", "Ti", "B", "Ti", "Ti", "Ti", "Ti", "Ge", "Ge", "Ge", "Ge", "Ge", "Ge", "Ge", "Ge", "Ge", "Ge", "Ge", "Ge", "Ge", "Ge", "Ge", "Ge", "Ge", "Ge", "Ge", "Ge", "Ge", "Ge", "Ge", "Ge", "Ge", "Ge", "Ge", "Ge", "Ge", "Ge", "Ge", "Ge", "Ge", "Ge", "Ge", "Ge", "Ge", "Ge", "Ge", "Ge", "Ge", "Ge", "Ge", "Ge", "Ge", "Ge", "Ge", "Ge", "Ge", "Ge", "Ge", "Ge", "Ge", "Ge", "Ge", "Ge", "Ge", "Ge", "Ge", "Ge", "Ge", "Ge", "Ge", "Ge", "Ge", "Ge", "Ge", "Ge", "Ge", "Ge", "Ge", "Ge", "Ge", "Ge", "Ge", "Ge", "Ge", "Ti", "Ti", "Ti", "B", "Ti", "Ti", "Ti", "Ti", "B", "B", "B", "B", "B", "B", "B", "B", "Ti", "Ti", "Ti", "Ti", "Ti", "Ti", "Ti", "Ti", "B", "B", "B", "B", "B", "B", "B", "B", "Ti", "Ti", "Ti", "Ti", "Ti", "Ti", "Ti", "Ti", "B", "B", "B", "B", "B", "B", "B", "B", "Ti", "Ti", "Ti", "Ti", "Ti", "Ti", "Ti", "Ti", "B", "B", "B", "B", "B", "B", "B", "B", "Ti", "Ti", "Ti", "Ti", "Ti", "Ti", "Ti", "Ti", "B", "B", "B", "B", "B", "B", "B", "B", "Ti", "Ti", "Ti", "Ti"], "cartesian_positions_angstrom": [[-0.272, 2.0, -13.09], [0.774, 8.995, -13.066], [-5.289, 6.983, -13.074], [-2.242, 7.939, -13.048], [-1.332, 10.207, -13.004], [-4.333, 9.199, -12.98], [-2.36, 3.226, -12.955], [0.664, 4.238, -12.955], [-2.939, 10.032, -12.173], [-3.988, 3.042, -12.155], [-0.982, 4.082, -12.124], [2.085, 5.057, -12.094], [3.074, 7.255, -12.03], [-6.082, 4.224, -12.032], [-3.07, 5.287, -11.966], [-0.008, 6.31, -11.954], [-1.972, 7.074, -10.877], [-1.158, 9.377, -10.824], [-3.948, 8.426, -10.773], [0.859, 3.56, -10.74], [-2.144, 2.604, -10.653], [-5.056, 6.101, -10.575], [0.024, 1.176, -10.578], [1.093, 8.181, -10.525], [-1.308, 5.14, -10.021], [1.963, 5.896, -9.958], [-4.424, 3.734, -9.891], [-3.144, 10.879, -9.787], [-1.943, 7.743, -8.751], [-6.018, 7.876, -8.431], [-1.982, 0.836, -8.254], [-1.941, 3.551, -8.104], [-7.798, 3.981, -7.344], [-0.058, 8.085, -7.142], [-3.903, 7.999, -7.18], [-4.208, 4.065, -7.208], [0.096, 3.989, -6.865], [-0.064, 10.097, -5.706], [-4.02, 6.016, -5.704], [-4.005, 10.067, -5.763], [0.053, 1.877, -5.661], [0.009, 6.099, -5.648], [2.007, 6.02, -4.257], [-2.007, 2.007, -4.257], [-2.007, 6.02, -4.257], [-2.007, 10.033, -4.257], [-6.02, 6.02, -4.257], [2.007, 8.027, -2.838], [-2.007, 4.013, -2.838], [-2.007, 8.027, -2.838], [-6.02, 4.013, -2.838], [-6.02, 8.027, -2.838], [-4.013, 8.027, -1.419], [0.0, 0.0, -1.419], [0.0, 4.013, -1.419], [0.0, 8.027, -1.419], [-4.013, 4.013, -1.419], [-4.013, 10.033, 0.0], [0.0, 2.007, 0.0], [0.0, 6.02, 0.0], [0.0, 10.033, 0.0], [-4.013, 6.02, 0.0], [-2.007, 6.02, 1.419], [-2.007, 10.033, 1.419], [-6.02, 6.02, 1.419], [2.007, 6.02, 1.419], [-2.007, 2.007, 1.419], [-2.007, 8.027, 2.838], [-6.02, 4.013, 2.838], [-6.02, 8.027, 2.838], [2.007, 8.027, 2.838], [-2.007, 4.013, 2.838], [0.0, 4.013, 4.257], [0.0, 8.027, 4.257], [-4.013, 4.013, 4.257], [-4.013, 8.027, 4.257], [0.0, 0.0, 4.257], [-0.064, 6.014, 5.702], [-0.037, 10.01, 5.635], [-4.005, 6.034, 5.68], [-3.966, 10.05, 5.686], [0.031, 2.006, 5.76], [2.004, 6.028, 7.012], [-2.095, 2.045, 7.087], [-1.962, 9.95, 7.158], [-2.06, 6.015, 7.206], [-5.932, 5.998, 7.211], [1.76, 8.016, 8.448], [-5.41, 3.919, 8.563], [-2.633, 3.983, 8.51], [-5.632, 8.161, 8.535], [-2.14, 8.009, 8.729], [-0.066, 8.104, 10.125], [-0.623, 0.749, 10.143], [-5.78, 5.758, 10.333], [-3.82, 8.909, 10.387], [0.961, 4.194, 10.595], [-1.399, 3.281, 10.652], [2.197, 6.514, 10.799], [-2.64, 11.283, 10.919], [-3.818, 4.189, 10.928], [-0.6, 10.026, 11.099], [-1.805, 8.213, 12.058], [1.304, 9.28, 12.071], [-4.66, 7.118, 12.149], [0.383, 2.115, 12.16], [0.339, 6.998, 12.192], [3.391, 7.961, 12.214], [-5.625, 4.887, 12.316], [-2.672, 5.922, 12.306], [1.957, 7.158, 13.03], [-1.05, 6.15, 13.033], [-7.035, 4.073, 13.112], [-4.007, 5.08, 13.144], [-3.982, 9.87, 13.15], [1.072, 4.91, 13.156], [-4.94, 2.812, 13.194], [-1.932, 3.897, 13.21], [0.034, 7.904, 14.316], [-2.946, 6.9, 14.358], [-0.947, 0.882, 14.334], [-5.959, 5.889, 14.372], [-2.037, 9.128, 14.426], [-5.047, 8.138, 14.419], [-3.02, 2.11, 14.43], [-0.006, 3.124, 14.417], [-0.64, 9.977, 15.354], [-3.66, 8.99, 15.336], [-1.635, 2.964, 15.348], [1.365, 3.976, 15.334], [-2.738, 11.229, 15.438], [2.273, 6.232, 15.413], [-3.722, 4.206, 15.455], [-0.717, 5.23, 15.426], [-1.728, 8.22, 16.589], [-4.736, 7.224, 16.593], [1.286, 9.225, 16.59], [0.282, 2.206, 16.592], [0.364, 6.973, 16.681], [-2.644, 5.964, 16.689], [3.374, 7.974, 16.681], [-5.654, 4.96, 16.688], [-7.046, 4.115, 17.596], [1.985, 7.125, 17.589], [-4.035, 5.119, 17.602], [-1.024, 6.123, 17.596], [-4.957, 2.858, 17.693], [-3.956, 9.887, 17.691], [-1.941, 3.866, 17.694], [1.065, 4.874, 17.69], [0.062, 7.878, 18.845], [-2.95, 6.878, 18.847], [-0.94, 0.856, 18.844], [-5.96, 5.876, 18.846], [-2.029, 9.132, 18.941], [-5.038, 8.132, 18.942], [-3.03, 2.108, 18.938], [-0.019, 3.114, 18.941], [-0.639, 9.976, 19.848], [-3.649, 8.978, 19.852], [-1.643, 2.955, 19.85], [1.366, 3.963, 19.851], [-2.73, 11.232, 19.947], [2.29, 6.217, 19.949], [-3.733, 4.21, 19.944], [-0.723, 5.213, 19.947], [-1.725, 8.222, 21.102], [-4.739, 7.234, 21.108], [1.286, 9.222, 21.097], [0.275, 2.212, 21.105], [0.366, 6.971, 21.192], [-2.65, 5.972, 21.191], [3.376, 7.977, 21.196], [-5.658, 4.972, 21.186], [-7.039, 4.121, 22.114], [1.993, 7.124, 22.113], [-4.042, 5.123, 22.109], [-1.028, 6.118, 22.113], [-4.961, 2.876, 22.173], [-3.951, 9.908, 22.21], [-1.962, 3.881, 22.187], [1.053, 4.899, 22.21]]}, "structure_relaxed_in_r2scan": {"lattice_angstrom": [[4.013, 8.027, 0.0], [-8.027, 4.013, 0.0], [2.327, -0.11, 36.321]], "species": ["Ti", "Ti", "Ti", "Ti", "B", "B", "B", "B", "B", "B", "B", "B", "Ti", "Ti", "Ti", "Ti", "B", "Ti", "Ti", "Ti", "Ti", "Ge", "Ge", "Ge", "Ge", "Ge", "Ge", "Ge", "Ge", "Ge", "Ge", "Ge", "Ge", "Ge", "Ge", "Ge", "Ge", "Ge", "Ge", "Ge", "Ge", "Ge", "Ge", "Ge", "Ge", "Ge", "Ge", "Ge", "Ge", "Ge", "Ge", "Ge", "Ge", "Ge", "Ge", "Ge", "Ge", "Ge", "Ge", "Ge", "Ge", "Ge", "Ge", "Ge", "Ge", "Ge", "Ge", "Ge", "Ge", "Ge", "Ge", "Ge", "Ge", "Ge", "Ge", "Ge", "Ge", "Ge", "Ge", "Ge", "Ge", "Ge", "Ge", "Ge", "Ge", "Ge", "Ge", "Ge", "Ge", "Ge", "Ge", "Ge", "Ge", "Ge", "Ge", "Ge", "Ge", "Ge", "Ti", "Ti", "Ti", "B", "Ti", "Ti", "Ti", "Ti", "B", "B", "B", "B", "B", "B", "B", "B", "Ti", "Ti", "Ti", "Ti", "Ti", "Ti", "Ti", "Ti", "B", "B", "B", "B", "B", "B", "B", "B", "Ti", "Ti", "Ti", "Ti", "Ti", "Ti", "Ti", "Ti", "B", "B", "B", "B", "B", "B", "B", "B", "Ti", "Ti", "Ti", "Ti", "Ti", "Ti", "Ti", "Ti", "B", "B", "B", "B", "B", "B", "B", "B", "Ti", "Ti", "Ti", "Ti", "Ti", "Ti", "Ti", "Ti", "B", "B", "B", "B", "B", "B", "B", "B", "Ti", "Ti", "Ti", "Ti"], "cartesian_positions_angstrom": [[-0.285, 1.979, -13.039], [0.76, 8.987, -13.024], [-5.296, 6.973, -13.021], [-2.258, 7.932, -13.001], [-1.331, 10.188, -12.978], [-4.345, 9.182, -12.932], [-2.375, 3.212, -12.932], [0.645, 4.224, -12.921], [-2.942, 10.024, -12.141], [-3.99, 3.02, -12.146], [-0.992, 4.043, -12.118], [2.067, 5.048, -12.068], [3.073, 7.251, -11.986], [-6.068, 4.212, -12.005], [-3.095, 5.282, -11.912], [-0.042, 6.284, -11.915], [-2.008, 7.125, -10.875], [-1.16, 9.367, -10.776], [-3.964, 8.408, -10.695], [0.843, 3.568, -10.704], [-2.151, 2.605, -10.607], [-5.09, 6.091, -10.475], [0.057, 1.177, -10.527], [1.063, 8.176, -10.499], [-1.329, 5.138, -9.96], [1.913, 5.891, -9.955], [-4.426, 3.7, -9.839], [-3.136, 10.834, -9.81], [-1.953, 7.425, -8.686], [-6.034, 7.915, -8.387], [-1.932, 0.859, -8.257], [-1.935, 3.531, -8.06], [-7.778, 3.997, -7.334], [-0.03, 8.102, -7.181], [-3.915, 8.001, -7.162], [-4.179, 4.063, -7.188], [0.086, 4.009, -6.838], [-0.071, 10.085, -5.702], [-4.026, 6.019, -5.691], [-4.003, 10.082, -5.757], [0.06, 1.89, -5.65], [0.012, 6.129, -5.652], [2.007, 6.02, -4.257], [-2.007, 2.007, -4.257], [-2.007, 6.02, -4.257], [-2.007, 10.033, -4.257], [-6.02, 6.02, -4.257], [2.007, 8.027, -2.838], [-2.007, 4.013, -2.838], [-2.007, 8.027, -2.838], [-6.02, 4.013, -2.838], [-6.02, 8.027, -2.838], [-4.013, 8.027, -1.419], [0.0, 0.0, -1.419], [0.0, 4.013, -1.419], [0.0, 8.027, -1.419], [-4.013, 4.013, -1.419], [-4.013, 10.033, 0.0], [0.0, 2.007, 0.0], [0.0, 6.02, 0.0], [0.0, 10.033, 0.0], [-4.013, 6.02, 0.0], [-2.007, 6.02, 1.419], [-2.007, 10.033, 1.419], [-6.02, 6.02, 1.419], [2.007, 6.02, 1.419], [-2.007, 2.007, 1.419], [-2.007, 8.027, 2.838], [-6.02, 4.013, 2.838], [-6.02, 8.027, 2.838], [2.007, 8.027, 2.838], [-2.007, 4.013, 2.838], [0.0, 4.013, 4.257], [0.0, 8.027, 4.257], [-4.013, 4.013, 4.257], [-4.013, 8.027, 4.257], [0.0, 0.0, 4.257], [-0.023, 6.01, 5.715], [-0.034, 10.014, 5.626], [-3.987, 6.049, 5.668], [-3.959, 10.058, 5.701], [0.057, 2.016, 5.754], [2.038, 6.017, 7.084], [-2.074, 2.073, 7.04], [-1.95, 9.972, 7.17], [-2.044, 6.025, 7.179], [-5.893, 6.008, 7.215], [1.756, 8.071, 8.407], [-5.243, 3.918, 8.538], [-2.617, 3.992, 8.459], [-5.624, 8.159, 8.643], [-2.093, 8.009, 8.693], [-0.039, 8.111, 10.076], [-0.663, 0.682, 10.176], [-5.846, 5.678, 10.303], [-3.75, 8.914, 10.341], [0.877, 4.16, 10.646], [-1.469, 3.222, 10.644], [2.175, 6.448, 10.767], [-2.665, 11.241, 10.926], [-3.826, 4.177, 10.924], [-0.611, 10.023, 11.053], [-1.799, 8.167, 12.015], [1.284, 9.234, 12.062], [-4.666, 7.081, 12.056], [0.35, 2.069, 12.133], [0.341, 6.947, 12.205], [3.366, 7.902, 12.236], [-5.648, 4.844, 12.305], [-2.689, 5.876, 12.265], [1.954, 7.11, 13.029], [-1.062, 6.12, 13.036], [-7.056, 4.035, 13.11], [-4.033, 5.044, 13.12], [-3.989, 9.806, 13.087], [1.076, 4.881, 13.135], [-4.966, 2.779, 13.163], [-1.956, 3.866, 13.173], [0.012, 7.886, 14.285], [-2.954, 6.871, 14.312], [-0.961, 0.877, 14.306], [-5.98, 5.878, 14.329], [-2.052, 9.109, 14.394], [-5.057, 8.11, 14.38], [-3.043, 2.089, 14.392], [-0.023, 3.101, 14.382], [-0.66, 9.955, 15.319], [-3.668, 8.971, 15.294], [-1.654, 2.948, 15.311], [1.356, 3.955, 15.298], [-2.748, 11.205, 15.404], [2.262, 6.206, 15.371], [-3.742, 4.184, 15.412], [-0.727, 5.212, 15.384], [-1.743, 8.206, 16.552], [-4.748, 7.206, 16.548], [1.273, 9.208, 16.55], [0.27, 2.184, 16.554], [0.353, 6.959, 16.631], [-2.658, 5.954, 16.64], [3.36, 7.958, 16.632], [-5.669, 4.945, 16.641], [-7.057, 4.099, 17.557], [1.972, 7.109, 17.546], [-4.047, 5.106, 17.562], [-1.037, 6.108, 17.555], [-4.968, 2.849, 17.652], [-3.967, 9.874, 17.646], [-1.956, 3.855, 17.646], [1.051, 4.86, 17.643], [0.05, 7.867, 18.796], [-2.963, 6.868, 18.8], [-0.954, 0.842, 18.798], [-5.97, 5.866, 18.799], [-2.042, 9.118, 18.891], [-5.05, 8.117, 18.894], [-3.042, 2.092, 18.889], [-0.031, 3.1, 18.893], [-0.649, 9.964, 19.811], [-3.661, 8.966, 19.812], [-1.652, 2.943, 19.81], [1.356, 3.952, 19.812], [-2.742, 11.216, 19.899], [2.276, 6.204, 19.899], [-3.741, 4.199, 19.892], [-0.733, 5.2, 19.897], [-1.741, 8.207, 21.053], [-4.747, 7.212, 21.06], [1.279, 9.203, 21.042], [0.277, 2.193, 21.053], [0.354, 6.957, 21.138], [-2.659, 5.962, 21.135], [3.364, 7.965, 21.141], [-5.667, 4.958, 21.128], [-7.051, 4.107, 22.064], [1.976, 7.118, 22.058], [-4.049, 5.113, 22.058], [-1.042, 6.112, 22.062], [-4.973, 2.867, 22.115], [-3.964, 9.909, 22.162], [-1.968, 3.877, 22.126], [1.037, 4.901, 22.152]]}}], "notes_on_the_results": {"notes": ["at electron barriers under 0.28 eV the Fermi level is inside r²SCAN's own conduction band, whose electrons may hold the barrier up", "at hole barriers under 0.02 eV the Fermi level is inside r²SCAN's own valence band, whose holes may hold the barrier up", "in 1 of its 3 cells the two crystals have mixed, so the interface isn't abrupt: the barrier there is that of the mixed layer found, and not of the contact's own crystal and face, and the interface energy includes the heat of that reaction, as far as this thin cell and short search let it go", "the search could add or remove atoms at the chemical potentials given, as if from a reservoir, and the interface energy includes what that gained; had the two crystals been their only source, with pure elements left over, the same cells would give 1.96 J/m², or less if those elements reacted in turn"]}, "run_times": ["structure search with the learned potential PET-MAD, 6 runs (116 to 244 atoms): 943 to 1,874 s each on 16 vCPUs (AMD EPYC).", "r²SCAN relaxation in our DFT code, 3 runs (182 to 204 atoms): 240 to 567 s each on 16 vCPUs (AMD EPYC, Intel Xeon).", "r²SCAN single point in our DFT code (204 atoms): 256 s on 60 vCPUs (AMD EPYC).", "r²SCAN single point in our DFT code, 2 runs (182 to 204 atoms): 245 to 250 s each on 60 vCPUs (AMD EPYC)."]}